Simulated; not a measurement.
{"formula": "Th3Si2", "space_group": "P4/mbm", "property": "cell", "units": {"volume": "Å³ per atom", "a": "Å", "c": "Å"}, "notes": ["A calculated cell leaves out zero-point and thermal expansion, unless its method names them.", "The starting structure is a calculated one from the Materials Project, with 10 atoms in the primitive cell.", "Each ground state has the lowest of a few collinear magnetic orders, which needn't be the real crystal's.", "A method without structure_from relaxed the crystal itself. Its time sums all of its runs on this crystal, with any search of magnetic orders. A method with structure_from starts from that ground state, whose runs its time leaves out, and so does one with relaxed_again_from, which then relaxes the crystal by its own method. Runs on elements and free atoms, which many crystals share, are mostly left out too. Machines differ, so like runs' times can differ severalfold. K-points are counted before symmetry."], "calculated": {"learned potentials": [{"method": "MACE-MPA-0 (a learned potential that was trained on PBE), at its own relaxed structure and not DFT's", "program": "UPET 0.3.1; MACE 0.3.16; ASE 3.30", "calculation": "a look by learned potentials", "values": {"volume": 25.59}, "vCPU_hours": 0.36, "longest_run": "The learned potentials MACE-MPA-0, PET-MAD, PET-OMat and PET-OMATPES, relaxation in each (36 atoms): 53 s on 4 vCPUs (AMD EPYC)", "time_is_shared_with": ["PET-MAD", "PET-OMATPES", "PET-OMat"]}, {"method": "PET-MAD (a learned potential that was trained on r²SCAN), at its own relaxed structure and not DFT's", "program": "UPET 0.3.1; MACE 0.3.16; ASE 3.30", "calculation": "a look by learned potentials", "values": {"volume": 25.06}, "vCPU_hours": 0.36, "longest_run": "The learned potentials MACE-MPA-0, PET-MAD, PET-OMat and PET-OMATPES, relaxation in each (36 atoms): 53 s on 4 vCPUs (AMD EPYC)", "time_is_shared_with": ["PET-OMATPES", "PET-OMat", "MACE-MPA-0"]}, {"method": "PET-OMat (a learned potential that was trained on PBE), at its own relaxed structure and not DFT's", "program": "UPET 0.3.1; MACE 0.3.16; ASE 3.30", "calculation": "a look by learned potentials", "values": {"volume": 25.72}, "vCPU_hours": 0.36, "longest_run": "The learned potentials MACE-MPA-0, PET-MAD, PET-OMat and PET-OMATPES, relaxation in each (36 atoms): 53 s on 4 vCPUs (AMD EPYC)", "time_is_shared_with": ["PET-MAD", "PET-OMATPES", "MACE-MPA-0"]}, {"method": "PET-OMATPES (a learned potential that was trained on r²SCAN), at its own relaxed structure and not DFT's", "program": "UPET 0.3.1; MACE 0.3.16; ASE 3.30", "calculation": "a look by learned potentials", "values": {"volume": 25.72}, "vCPU_hours": 0.36, "longest_run": "The learned potentials MACE-MPA-0, PET-MAD, PET-OMat and PET-OMATPES, relaxation in each (36 atoms): 53 s on 4 vCPUs (AMD EPYC)", "time_is_shared_with": ["PET-MAD", "PET-OMat", "MACE-MPA-0"]}], "the local density approximation": [{"method": "LDA", "program": "our DFT code", "values": {"volume": 24.29, "a": 7.701, "c": 4.095}, "magnetic_order": "none", "vCPU_hours": 0.13, "longest_run": "Our DFT code, LDA single point (10 atoms, 160 k-points, spin-polarised, light settings): 15 s on 4 vCPUs (Intel Xeon)"}], "GGAs": [{"method": "AM05", "program": "VASP 6.6.1", "values": {"volume": 24.67, "a": 7.751, "c": 4.107}, "magnetic_order": "none"}, {"method": "BLYP", "program": "our DFT code", "values": {"volume": 27.09, "a": 7.98, "c": 4.254}, "magnetic_order": "none", "vCPU_hours": 0.21, "longest_run": "Our DFT code, BLYP single point (20 atoms, 64 k-points, spin-polarised, light settings): 31 s on 4 vCPUs (AMD EPYC)"}, {"method": "PBE", "program": "VASP 6.6.1", "values": {"volume": 25.64, "a": 7.846, "c": 4.165}, "magnetic_order": "none"}, {"method": "PBE", "program": "our DFT code", "values": {"volume": 25.59, "a": 7.842, "c": 4.16}, "magnetic_order": "none", "vCPU_hours": 0.56, "longest_run": "Our DFT code, PBE single point (20 atoms, 80 k-points, spin-polarised, light settings): 87 s on 16 vCPUs (Intel Xeon)"}, {"method": "PBEsol", "program": "our DFT code", "values": {"volume": 24.71, "a": 7.748, "c": 4.116}, "magnetic_order": "none", "vCPU_hours": 0.26, "longest_run": "Our DFT code, PBEsol single point (20 atoms, 96 k-points, spin-polarised, light settings): 21 s on 4 vCPUs (AMD EPYC)"}, {"method": "PBEsol", "program": "VASP 6.6.1", "values": {"volume": 24.78, "a": 7.759, "c": 4.115}, "magnetic_order": "none"}, {"method": "revPBE", "program": "our DFT code", "values": {"volume": 25.91, "a": 7.874, "c": 4.179}, "magnetic_order": "none", "vCPU_hours": 0.47, "longest_run": "Our DFT code, revPBE single point (20 atoms, 80 k-points, spin-polarised, light settings): 60 s on 16 vCPUs (Intel Xeon)"}, {"method": "RPBE", "program": "our DFT code", "values": {"volume": 26.04, "a": 7.886, "c": 4.187}, "magnetic_order": "none", "vCPU_hours": 0.48, "longest_run": "Our DFT code, RPBE single point (20 atoms, 80 k-points, spin-polarised, light settings): 62 s on 16 vCPUs (Intel Xeon)"}], "GGAs with dispersion forces": [{"method": "BEEF-vdW", "program": "VASP 6.6.1", "values": {"volume": 25.69, "a": 7.855, "c": 4.163}, "magnetic_order": "none"}, {"method": "optB86b-vdW", "program": "VASP 6.6.1", "values": {"volume": 25.29, "a": 7.819, "c": 4.136}, "magnetic_order": "none"}, {"method": "optB88-vdW", "program": "VASP 6.6.1", "values": {"volume": 25.82, "a": 7.868, "c": 4.171}, "magnetic_order": "none"}, {"method": "rev-vdW-DF2", "program": "VASP 6.6.1", "values": {"volume": 25.34, "a": 7.825, "c": 4.138}, "magnetic_order": "none"}, {"method": "rVV10", "program": "VASP 6.6.1", "values": {"volume": 26.35, "a": 7.928, "c": 4.193}, "magnetic_order": "none"}, {"method": "vdW-DF-cx", "program": "VASP 6.6.1", "values": {"volume": 25.0, "a": 7.791, "c": 4.117}, "magnetic_order": "none"}, {"method": "vdW-DF2", "program": "VASP 6.6.1", "values": {"volume": 27.75, "a": 8.066, "c": 4.265}, "magnetic_order": "none"}, {"method": "vdW-DF3-opt2", "program": "VASP 6.6.1", "values": {"volume": 25.24, "a": 7.816, "c": 4.133}, "magnetic_order": "none"}], "meta-GGAs": [{"method": "LAK", "program": "VASP 6.6.1", "values": {"volume": 26.71, "a": 7.928, "c": 4.249}, "magnetic_order": "antiferromagnetic"}, {"method": "MS2", "program": "VASP 6.6.1", "values": {"volume": 24.82, "a": 7.763, "c": 4.118}, "magnetic_order": "none"}, {"method": "OFR2", "program": "VASP 6.6.1", "values": {"volume": 25.06, "a": 7.8, "c": 4.119}, "magnetic_order": "none"}, {"method": "revTPSS", "program": "VASP 6.6.1", "values": {"volume": 25.01, "a": 7.788, "c": 4.123}, "magnetic_order": "none"}, {"method": "r²SCAN", "program": "our DFT code", "values": {"volume": 25.72, "a": 7.856, "c": 4.167}, "magnetic_order": "none", "vCPU_hours": 0.49, "longest_run": "Our DFT code, r²SCAN single point (10 atoms, 160 k-points, spin-polarised, light settings): 60 s on 4 vCPUs (AMD EPYC 7R43)"}, {"method": "r²SCAN", "program": "VASP 6.6.1", "values": {"volume": 25.75, "a": 7.86, "c": 4.168}, "magnetic_order": "none"}, {"method": "r²SCAN+D4", "program": "our DFT code", "values": {"volume": 25.46, "a": 7.831, "c": 4.152}, "magnetic_order": "none", "vCPU_hours": 0.74, "longest_run": "Our DFT code, r²SCAN+D4 single point (20 atoms, 96 k-points, spin-polarised, light settings): 78 s on 16 vCPUs (Intel Xeon)"}, {"method": "r²SCAN+rVV10", "program": "our DFT code", "values": {"volume": 25.45, "a": 7.831, "c": 4.15}, "magnetic_order": "none", "vCPU_hours": 0.72, "longest_run": "Our DFT code, r²SCAN+rVV10 single point with density of states (10 atoms, 108 k-points, 864-point k-mesh for the density of states): 48 s on 16 vCPUs (Intel Xeon)"}, {"method": "r²SCAN-L", "program": "VASP 6.6.1", "values": {"volume": 25.83, "a": 7.872, "c": 4.169}, "magnetic_order": "none"}, {"method": "SCAN", "program": "VASP 6.6.1", "values": {"volume": 25.37, "a": 7.828, "c": 4.141}, "magnetic_order": "none"}], "hybrid functionals": [{"method": "B3LYP", "program": "our DFT code", "values": {"volume": 26.84, "a": 7.971, "c": 4.224}, "magnetic_order": "none", "vCPU_hours": 1.3, "longest_run": "Our DFT code, B3LYP relaxation (10 atoms, 54 k-points, 6 steps): 3.3 min on 16 vCPUs (AMD EPYC)"}, {"method": "HSE06", "program": "our DFT code", "values": {"volume": 25.63, "a": 7.863, "c": 4.145}, "magnetic_order": "none", "vCPU_hours": 3.7, "longest_run": "Our DFT code, HSE06 relaxation (10 atoms, 54 k-points, 5 steps): 12 min on 16 vCPUs (Intel Xeon)"}, {"method": "HSE06", "program": "VASP 6.6.1", "values": {"volume": 25.8, "a": 7.849, "c": 4.188}, "magnetic_order": "none"}, {"method": "HSE06+D3", "program": "our DFT code", "values": {"volume": 24.38, "a": 7.741, "c": 4.069}, "magnetic_order": "none", "vCPU_hours": 1.6, "longest_run": "Our DFT code, HSE06+D3 relaxation (10 atoms, 54 k-points, 6 steps): 4.2 min on 16 vCPUs (Intel Xeon)"}, {"method": "HSEsol", "program": "our DFT code", "values": {"volume": 25.1, "a": 7.813, "c": 4.111}, "magnetic_order": "none", "vCPU_hours": 1.8, "longest_run": "Our DFT code, HSEsol relaxation (10 atoms, 54 k-points, 5 steps): 5.0 min on 16 vCPUs (Intel Xeon)"}, {"method": "PBE0", "program": "our DFT code", "values": {"volume": 25.61, "a": 7.874, "c": 4.131}, "magnetic_order": "none", "vCPU_hours": 1.8, "longest_run": "Our DFT code, PBE0 relaxation (10 atoms, 54 k-points, 5 steps): 4.9 min on 16 vCPUs (Intel Xeon)"}, {"method": "r²SCAN0", "program": "our DFT code", "values": {"volume": 25.75, "a": 7.887, "c": 4.139}, "magnetic_order": "none", "vCPU_hours": 2.8, "longest_run": "Our DFT code, r²SCAN0 relaxation (10 atoms, 54 k-points, 5 steps): 8.7 min on 16 vCPUs (AMD EPYC)"}, {"method": "r²SCANh", "program": "our DFT code", "values": {"volume": 25.74, "a": 7.881, "c": 4.145}, "magnetic_order": "none", "vCPU_hours": 1.4, "longest_run": "Our DFT code, r²SCANh relaxation (10 atoms, 54 k-points, 4 steps): 3.5 min on 16 vCPUs (Intel Xeon)"}]}, "without_a_value": [{"methods": ["revPBE+D3 in our DFT code"]}, {"methods": ["r²SCAN+D3 in our DFT code"]}, {"methods": ["r²SCAN in ABINIT"], "why": "Our set-up doesn't run it."}, {"methods": ["PBE+D3 in our DFT code"]}]}